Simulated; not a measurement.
{"formula": "MoPd2Pt3", "space_group": "Cmmm", "property": "orbital make-up of the electronic states", "method": {"name": "r²SCAN, with Löwdin's projections of the states", "program": "our DFT code", "known_error": "In our tests on 61 crystals, our DFT code and VASP agreed within 0.05 eV on a centre and 1 point on a share nine times in ten, but another choice of orbitals often changes a share by 10 to 60% of itself, and typically moves a centre by 0.1 eV, or by 0.3 for an early metal's d and 0.7 for a metal's p."}, "notes": ["Our DFT code projects the states on free atoms' orbitals, made orthogonal by Löwdin's method, and our own script averages over energy, so counts and shares are approximate.", "A shell's centre is the mean energy of the middle 80% of its filled states, over all its element's atoms, and its marks are the means around their 10% and 90% points. Its count includes its share of the bonds, so a formally empty shell has one too.", "Energies are from the Fermi level, and states are counted down to −12 eV, or −17 for Mo 4d. A shell may have gaps between its marks, so its centre is a mean and needn't be a level. Weight in a distant band can pull a mark far out, and the centre too.", "Densities of states are of both spins, and are converged to about 5%, except beside narrow peaks and in dips. Those at the Fermi level are averaged over about 0.1 eV, so beside a steep edge they take in its tail.", "The rest of the states lies in shells that aren't named, such as most elements' outer s, or in no orbital, as between the atoms. Most metals' empty p shells aren't projected on, so their neighbours' counts and shares take in part of that weight.", "These states are calculated without spin–orbit coupling, which would split Pt 5d."], "structure": {"cell": {"a": 3.918, "b": 11.696, "c": 3.945}, "sites": [["Mo", "2a", 0, 0, 0], ["Pd", "4i", 0, 0.339, 0], ["Pt", "2c", 0.5, 0, 0.5], ["Pt", "4j", 0, 0.1636, 0.5]], "relaxed_in": "r²SCAN", "starting_structure": "a calculated one from the Alexandria database"}, "values": {"filled_shells": {"Mo 4d": {"electrons_per_atom": 5.0, "centre_eV": -3.4, "lower_mark_eV": -6.2, "upper_mark_eV": -0.4}, "Pd 4d": {"electrons_per_atom": 9.2, "centre_eV": -3.2, "lower_mark_eV": -5.7, "upper_mark_eV": -1.0}, "Pt 5d": {"electrons_per_atom": 8.9, "centre_eV": -3.71, "lower_mark_eV": -6.0, "upper_mark_eV": -1.1}}, "states_at_the_fermi_level_per_eV_per_atom": 0.77, "mean_states_per_eV_per_atom_in_ranges_from_the_fermi_level": {"−1.5 to 0 eV": 0.93, "−0.3 to 0 eV": 1.01, "0 to 0.3 eV": 0.74, "0 to 1.5 eV": 0.87}, "shares_at_the_fermi_level_percent": {"Pt 5d": 36, "Mo 4d": 31, "Pd 4d": 24, "the rest": 9}, "states_at_the_fermi_level_per_eV_per_atom_of_its_element": {"Mo 4d": 1.44, "Pd 4d": 0.55, "Pt 5d": 0.55}}, "ground_state": {"method": "r²SCAN", "program": "our DFT code", "energy_above_hull_meV_per_atom": 33, "magnetic_order": "none"}, "notes_on_the_results": {"notes": ["Within 1.5 eV of the Fermi level the density of states, per eV and atom and averaged over about 0.1 eV, is highest (1.43) at the lower end of that range. Within 1.5 eV of the Fermi level it is lowest (0.41) at the upper end of that range."]}, "run_times": {"this_property": ["Our DFT code, r²SCAN single point with density of states (6 atoms, 900 k-points, 5,508-point k-mesh for the density of states): 25 s on 16 vCPUs (AMD EPYC)."]}}